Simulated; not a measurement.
{"step": "H2O* → OH* + H*", "covered_by": "Br*, 7 in the cell, or 6.2 a nm²", "face": "Mo(110)", "about": "Part of a network of reactions for the thermal atomic layer deposition of Mo on itself. The slab was cut from the crystal at rev-vdW-DF2's lattice (a = 3.149 Å), and is 6.7 Å thick, with its lowest 50% of atoms held. In rev-vdW-DF2's tests of this slab with Cl, CO and an adatom, a finer k-mesh than the energies' moved an energy of adsorption by up to 0.03 eV (1.5%), a wider cell (where the site was the same) by 0.02 eV (0.8%), and more held layers by 0.02 eV (0.9%), where the percentages are of those energies' mean size. ", "method": "Plane-wave PAW DFT in our DFT code. rev-vdW-DF2 made the structures and vibrations, from starts that learned potentials proposed, and r²SCAN+rVV10, optB88-vdW and RPBE are single points on those structures. optB88-vdW is close kin to rev-vdW-DF2, so their agreement shows little. RPBE has no dispersion, so it binds large fragments too weakly, to the slab and to each other. A star marks what is adsorbed. Energies are electronic, with no zero-point energy unless they say so. PET-MAD ran with D3 dispersion. The slab is Mo64, with its lowest 32 atoms held, in a cell of 1.12 nm² by 22.5 Å, with a dipole correction. Its k-mesh is 2×2 shifted for structures and 3×3 for energies, which are extrapolated from a Gaussian smearing of 0.2 eV. Each energy had a search for lower electronic states. rev-vdW-DF2's also tested for a magnet, and the other methods have spin only where it found one. In a bond or a structure the slab's atoms are marked (s) and the layer's (l), and z is from the slab's highest atom under the layer alone. Atoms count as bonded within 1.22 times the sum of their covalent radii plus 0.1 Å, and hollows of different stacking aren't told apart. Wavenumbers are with the slab held still, so by the reduced mass the stretch of a bond to one of its atoms is too low, by up to about half where that atom is much the lighter. The layer is held still too, so the stretch of a heavy atom's bond to one of its light atoms can be several times too low. The layer's copies are spectators, and whatever the equation names is added to them. Every structure has that same count, which stay whole on the slab but are arranged anew, and its energy is taken against the layer alone, as its own search arranged it, which needn't be the lowest way. What is added can squeeze the spectators into the rest of a small cell, which can cost more than on a wide face at this coverage. Only a metal atom that is added, bare or in a complex, may bond to spectators, and not if one of its ligands is their like. Any other bond to one counts as another species, and so as another step. Whether such a layer would form, or last at a process's temperature, isn't tested here. Each reactant and product is at its lowest found, in a cell of its own with the whole layer.", "the_layer_alone_in_rev-vdW-DF2": {"copies_by_their_bonds": {"Br to 3 Mo": 6, "Br to 4 Mo": 1}}, "search": "The learned potential PET-MAD began 18 scans and 40 guesses with the bonds half made, tried tops in 64 further arrangements of the spectators, and refined the lowest. DFT tried 3 of its lowest paths, and a lower one may exist. Moves between sites, of the spectators too, are taken to be faster than the step.", "known_errors": ["Against 15 barriers of small molecules on Ru, Rh, Ir and NiAl, derived from measurements (three are those of functionals that match molecular beams, one of them RPBE), the mean absolute error was 0.41 eV (46% of the mean size) in rev-vdW-DF2, 0.50 (55%) in r²SCAN+rVV10, 0.35 (39%) in optB88-vdW and 0.16 (18%) in RPBE. On average rev-vdW-DF2 put the 7 from the gas 0.56 eV (77%) too low, the 5 splittings on the surface 0.29 eV (31%) too low and the 3 recombinations 0.28 eV (22%) too high. In rev-vdW-DF2, 29 differences between them of over 0.2 eV (0.87 on average) were 58% off, and 86% had the right sign. So rev-vdW-DF2 missed our pass mark (0.2 eV and 25%, with differences under 50% off and 85% right in sign). RPBE met it. Trends between faces are barely tested. No measured case had a halogen, a precursor or a large ligand, or was on Mo or a silicide.", "That check is of clean faces. Among spectators only two values were checked, water's binding among O on Ru and CO's barrier to burning among O on Rh (with 0.44 of a layer, against the measured 0.5), and the mean absolute error was 0.18 eV (20% of the mean size) in rev-vdW-DF2, 0.33 (37%) in r²SCAN+rVV10, 0.18 (21%) in optB88-vdW and 0.27 (30%) in RPBE. These are too few for a pass.", "A lower arrangement may exist. A fragment that is no step's reactant has seldom had such a start.", "Of 161 random states and tops on covered faces, a search twice as long from another seed found one lower by over 0.1 eV for 29 (18%), by 1.12 eV at most, and only a higher one for 25. It found one for 1 of the 2 that had none.", "In 14 random cases with no spin in the narrower cells, VASP's r²SCAN+rVV10 gave the saddles' heights over their two ends within 0.008 eV of this program's on average (1.0% of their mean size), and 0.04 eV at worst."], "outcome": "The top is a saddle that was converged on DFT's forces, with a negative curvature along its mode. DFT relaxations from its two sides gave the structures before and after it. Those could stop at 0.05 eV/Å, so either may be a shelf and no true minimum.", "top_above_the_reactants_eV": {"covered": {"rev-vdW-DF2": 0.59, "r²SCAN+rVV10": 0.61, "optB88-vdW": 0.64, "RPBE": 0.72, "range": "0.13 eV, 20% of their mean size (0.05 eV without RPBE)"}, "clean": {"rev-vdW-DF2": 0.37, "r²SCAN+rVV10": 0.37, "optB88-vdW": 0.4, "RPBE": 0.54}}, "top_above_the_free_molecule_eV": {"covered": {"rev-vdW-DF2": -0.08, "r²SCAN+rVV10": -0.17, "optB88-vdW": -0.07, "RPBE": 0.54, "range": "0.71 eV, 330% of their mean size (0.10 eV without RPBE)", "signs": "differ, but only by RPBE's"}, "clean": {"rev-vdW-DF2": -0.31, "r²SCAN+rVV10": -0.43, "optB88-vdW": -0.28, "RPBE": 0.25}}, "top_above_the_products_eV": {"covered": {"rev-vdW-DF2": 1.73, "r²SCAN+rVV10": 1.89, "optB88-vdW": 1.78, "RPBE": 1.65, "range": "0.24 eV, 14% of their mean size (0.16 eV without RPBE)"}, "clean": {"rev-vdW-DF2": 1.81, "r²SCAN+rVV10": 1.95, "optB88-vdW": 1.86, "RPBE": 1.71}}, "reaction_energy_eV": {"covered": {"rev-vdW-DF2": -1.14, "r²SCAN+rVV10": -1.28, "optB88-vdW": -1.14, "RPBE": -0.94, "range": "0.34 eV, 30% of their mean size (0.14 eV without RPBE)", "signs": "agree"}, "clean": {"rev-vdW-DF2": -1.43, "r²SCAN+rVV10": -1.58, "optB88-vdW": -1.45, "RPBE": -1.17}}, "rise_of_the_top_from_the_clean_face_eV": {"rev-vdW-DF2": 0.23, "r²SCAN+rVV10": 0.25, "optB88-vdW": 0.21, "RPBE": 0.29, "range": "0.08 eV, 33% of their mean size (0.04 eV without RPBE)", "signs": "agree"}, "rates": {"about": "By transition-state theory, at kT/h over the highest in free energy of the top and the two sides, with no tunnelling, diffusion or count of equivalent paths. Where two fragments meet, a constant is per site, and is to be multiplied by both coverages. The adsorbate's atoms vibrate harmonically on a rigid slab, with imaginary modes and those under 50 cm⁻¹ raised to that, which understates the entropy of what is loosely bound. They leave out the layer's own vibrations and the entropy of its arrangements.", "°C": [200, 300, 400], "forward": {"rev-vdW-DF2_zero_point_change_to_the_top_eV": -0.18, "rev-vdW-DF2_prefactor_over_the_top_at_300_°C_per_s": "3.0e+12", "log10_rate_constant_per_s": {"rev-vdW-DF2": [8.1, 8.9, 9.5], "r²SCAN+rVV10": [7.9, 8.7, 9.3], "optB88-vdW": [7.6, 8.5, 9.1], "RPBE": [6.8, 7.8, 8.5], "range": [1.3, 1.1, 1.0], "range_without_RPBE": [0.5, 0.4, 0.4]}}, "backward": {"rev-vdW-DF2_zero_point_change_to_the_top_eV": -0.08, "rev-vdW-DF2_prefactor_over_the_top_at_300_°C_per_s": "2.8e+13", "log10_rate_constant_per_s": {"rev-vdW-DF2": [-4.2, -1.0, 1.2], "r²SCAN+rVV10": [-6.0, -2.5, -0.1], "optB88-vdW": [-4.8, -1.5, 0.8], "RPBE": [-3.4, -0.4, 1.7], "range": [2.6, 2.1, 1.8], "range_without_RPBE": [1.8, 1.5, 1.3]}}, "from_the_gas": {"about": "Of an ideal gas that is trapped at every collision, and then either leaves or takes this step, on 15 sites a nm². It assumes a free way to where the path begins, which may be a ready hole in the layer, so the real chance may be orders of magnitude lower.", "collisions_per_site_and_s_at_10_Pa": [19000.0, 17000.0, 16000.0], "log10_chance_per_collision_if_the_way_in_is_free": {"rev-vdW-DF2": [-1.0, -1.3, -1.4], "r²SCAN+rVV10": [-0.3, -0.6, -0.8], "optB88-vdW": [-1.1, -1.4, -1.5], "RPBE": [-7.6, -6.7, -6.1], "range": [7.3, 6.1, 5.3], "range_without_RPBE": [0.8, 0.8, 0.7]}}}, "in_rev-vdW-DF2": {"apart": {"H2O*": "O to 1 Mo", "H*": "H to 3 Mo", "OH*": "O to 3 Mo"}, "along_the_path": {"before": {"eV_against_the_top_on_the_structures_mesh": -0.59, "parting_O1–H2_Å": 0.98, "bonded": "O to 1 Mo"}, "top": {"eV_against_the_top_on_the_structures_mesh": 0.0, "parting_O1–H2_Å": 1.21, "bonded": "O to 2 Mo; H to 1 Mo"}, "after": {"eV_against_the_top_on_the_structures_mesh": -1.47, "parting_O1–H2_Å": 2.29, "bonded": "O to 2 Mo; H to 3 Mo"}}, "at_the_top": {"bonds_to_the_slab_Å": {"O1–Mo(s)": [2.25, 2.4], "H2–Mo(s)": [2.11]}, "own_bonds_Å": {"O1–H2": 1.21, "O1–H3": 0.98}, "bader_charge_e": -0.36, "bader_charges_e": {"O1": -1.14, "H2": 0.21, "H3": 0.57}, "work_function_eV": {"the_layer_alone": 4.38, "with_it": 4.24}, "wavenumbers_cm-1": "1253i 146 185 324 447 618 923 1273 3500", "to_the_nearest_spectators_Å": ["H3–Br(l) 3.17", "H2–Br(l) 3.28", "O1–Br(l) 3.40"], "structure_Å": "O1 0.00 0.00 1.70; H2 0.75 -0.90 1.38; H3 0.22 0.56 2.47; Mo(s) 1.56 0.40 -0.08; Mo(s) -1.19 0.41 -0.17; Br(l) -0.38 3.65 2.06; Br(l) -0.44 -3.89 2.01; Br(l) 3.20 1.11 2.04"}}, "doubts": ["The barrier to getting through the layer from the gas has no estimate here, and may be what limits this step."], "run_times": ["a search for a fragment's layers with the learned potential PET-MAD (78 atoms): 1,186 s on 16 vCPUs (AMD EPYC).", "anneals by molecular dynamics, and relaxations with a learned potential, and not DFT (71 atoms): 87 s on one shared H100.", "relaxations with a learned potential, and not DFT (71 atoms): 1 s on one shared H100.", "rev-vdW-DF2 relaxation of a slab in our DFT code, 4 runs (71 atoms): 37 to 54 s each on 16 vCPUs (AMD EPYC).", "rev-vdW-DF2 single point on a slab in our DFT code, with a search for lower electronic states, 3 runs (71 to 74 atoms): 21 to 294 s each on 16 vCPUs (AMD EPYC).", "a search for a fragment's poses with the learned potential PET-MAD (67 atoms): 46 s on 16 vCPUs (AMD EPYC).", "a search for a step's saddles with the learned potential PET-MAD, 2 runs (67 to 74 atoms): 572 to 687 s each on 16 vCPUs (AMD EPYC).", "a search for a fragment's poses among spectators with the learned potential PET-MAD (74 atoms): 386 s on 16 vCPUs (Intel Xeon).", "rev-vdW-DF2 search for a saddle and its ends in our DFT code, with the learned potential PET-MAD choosing the steps (74 atoms): 1,418 s on 16 vCPUs (Intel Xeon).", "r²SCAN+rVV10 single point on a slab in our DFT code, with a search for lower electronic states, 2 runs (71 to 74 atoms): 138 to 155 s each on 16 vCPUs (AMD EPYC).", "optB88-vdW single point on a slab in our DFT code, with a search for lower electronic states, 2 runs (71 to 74 atoms): 43 to 93 s each on 16 vCPUs (AMD EPYC, Intel Xeon).", "RPBE single point on a slab in our DFT code, with a search for lower electronic states, 2 runs (71 to 74 atoms): 32 to 102 s each on 16 vCPUs (AMD EPYC, Intel Xeon).", "rev-vdW-DF2 force constants of an adsorbate by finite differences in our DFT code (74 atoms): 207 s on 16 vCPUs (AMD EPYC)."]}